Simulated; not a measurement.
{"formula": "Pd3P2S8", "space_group": "P-3m1", "property": "spin–orbit splittings at the band edges", "method": {"name": "r²SCAN with spin–orbit coupling", "program": "dft", "known_error": "In our tests on 11 semiconductors with no atom heavier than tellurium, r²SCAN's split-off energies were typically 5% under the measured ones (in Carrier and Wei, arXiv:cond-mat/0403409), while its gaps are usually too narrow, and its spin splittings have had only one test against measurement (Sakano et al., arXiv:1205.3005)."}, "notes": ["The bands, and so the gap, were made self-consistent with spin–orbit coupling, with no atom moved.", "The crystal has an inversion, which with time reversal keeps every level twofold, so no band's spins are split.", "The remaining notes are on the crystal's structure and ground state.", "The gap in r²SCAN+rVV10 is typically 20 to 30% too narrow, by our tests."], "structure": {"cell": {"a": 6.882, "c": 7.242}, "sites": [["Pd", "3e", 0.5, 0, 0], ["P", "2d", "1/3", "2/3", 0.3333], ["S", "2d", "1/3", "2/3", 0.5972], ["S", "6i", 0.1794, 0.8206, 0.1872]], "relaxed_in": "r²SCAN+rVV10", "starting_structure": "a measured one from the Crystallography Open Database"}, "values": {"r²SCAN_gap_without_the_coupling_eV": 1.7, "r²SCAN_gap_with_the_coupling_eV": 1.62, "valence_top_at": "A", "conduction_bottom_at": "K", "valence_spin_splitting_meV": 0, "valence_spin_splitting_coefficient_α_eV_Å": 0, "conduction_spin_splitting_meV": 0, "conduction_spin_splitting_coefficient_α_eV_Å": 0}, "measured": ["Measured: band gap 2.0 eV (trigonal layered kagome, single crystal, optical transmittance).", "Measured: band gap 2.12 eV.", "Measured: optical gap 2.2 eV (approximate value)."], "ground_state": {"method": "r²SCAN+rVV10", "program": "dft", "energy_above_hull_meV_per_atom": 0, "magnetic_order": "none"}, "notes_on_the_results": {"notes": ["Without the coupling, neither edge is a threefold level that lies clear of the other bands, so no split-off energy is given."]}, "run_times": {"this_property": ["r²SCAN single point, 2 runs (13 atoms): 9 s (48 k-points) and 15 s (144 k-points) on 4 vCPUs (Intel Xeon).", "r²SCAN single point with band energies, 2 runs (13 atoms, 48 k-points): 7 s (bands at 19 k-points) and 19 s (bands at 40 k-points) on 4 vCPUs.", "r²SCAN+SOC single point with band energies (13 atoms, 48 k-points, with a search for the band edges): 67 s on 16 vCPUs (AMD EPYC).", "Together these used 21 vCPU-minutes."]}}